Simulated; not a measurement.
{"formula": "Al2SeSBr2", "space_group": "Cm", "property": "band gap", "method": {"name": "HSE06, without phonons or spin–orbit coupling, but for the values that name the coupling", "program": "dft", "known_error": "In our tests on crystals other than halides to which it gave 4 to 6 eV, HSE06 missed 14 measured band gaps by 0.4 eV on average, nearly always too narrow, and 28 edges of absorption by as much, either way."}, "notes": ["The change that spin–orbit coupling makes to the gap is from HSE06 made self-consistent with it."], "structure": {"cell": {"a": 14.276, "b": 3.752, "c": 6.77, "beta": 116.49}, "sites": [["Al", "2a", 0, 0, 0], ["Al", "2a", 0.3518, 0, 0.0945], ["Se", "2a", 0.5429, 0, 0.2484], ["S", "2a", 0.8193, 0, 0.8733], ["Br", "2a", 0.0603, 0, 0.7437], ["Br", "2a", 0.2901, 0, 0.3484]], "relaxed_in": "r²SCAN+rVV10", "starting_structure": "a calculated one from the Open Quantum Materials Database"}, "values": {"band_gap_eV": 4.12, "gap_type": "direct", "valence_top_at": "Γ", "conduction_bottom_at": "Γ", "least_direct_gap_eV": 4.12, "band_gap_with_spin_orbit_eV": 4.0, "least_direct_gap_with_spin_orbit_eV": 4.0}, "ground_state": {"method": "r²SCAN+rVV10", "program": "dft", "energy_above_hull_meV_per_atom": 17, "band_gap_eV": 3.58, "magnetic_order": "none"}, "run_times": {"this_property": ["HSE06 single point with band energies (6 atoms, 36 k-points, bands at 3 k-points): 9 s on 16 vCPUs (Intel Xeon).", "r²SCAN+SOC single point with band energies (6 atoms, 48 k-points, with a search for the band edges over many further k-points): 12 s on 16 vCPUs (Intel Xeon).", "HSE06+SOC single point with band energies (6 atoms, 36 k-points, bands at 1 k-point): 59 s on 16 vCPUs (Intel Xeon).", "r²SCAN single point, 2 runs (6 atoms): 9 s (60 k-points) and 12 s (240 k-points) on 4 vCPUs (Intel Xeon).", "r²SCAN single point with band energies, 3 runs (6 atoms, 60 k-points): from 7 s (bands at 11 k-points) to 14 s (bands at 112 k-points) on 4 vCPUs (Intel Xeon), summing to 30 s.", "Together these used 25 vCPU-minutes."]}}